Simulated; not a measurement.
{"formula": "Fe2Pt8Zn", "space_group": "C2/m", "property": "magnetic ground state among collinear orders", "method": {"name": "r²SCAN", "program": "dft", "known_error": "On metals of V to Ni other than oxides and halides in our tests, it told rightly whether a magnet has a net moment or is an antiferromagnet in 82 of 96, made strong magnets' net moments 14% too large on average, and gave moments to 13 of 22 that have no magnetic order. Its competing phases and elements may have used any of our builds. Put on one zero, their energies agreed within 0.13 meV per atom in nine of ten, but about one magnetic run in fifty ended in another state."}, "notes": ["The moments are spins alone, and a site's is that within a sphere whose radius is about 0.4 of its atom's shortest bond.", "A label such as Pt1 counts that element's sites, in the structure's order.", "The values with spin–orbit coupling rest on a further run, with no atom moved and the spins started along c. All the others leave it out.", "Moments that are too large can reverse the polarisation's sign, as they do in iron.", "r²SCAN puts the magnetic metals Cr, Fe and Co too low in energy beside many of their compounds, so one that has been made can seem unstable, most of all where that element is among its competing phases.", "In our tests r²SCAN made most magnetic metals' net moments too large, a few by over half. A weak moment can be several times too large, and even a large one may not be real."], "caution": "Some of these results are doubtful; see the notes after them.", "structure": {"cell": {"a": 13.86, "b": 3.927, "c": 6.182, "beta": 105.85}, "sites": [["Fe", "4i", 0.2742, 0, 0.3513], ["Pt", "4i", 0.0992, 0, 0.46], ["Pt", "4i", 0.1803, 0, 0.9192], ["Pt", "4i", 0.357, 0, 0.8004], ["Pt", "4i", 0.4537, 0, 0.2731], ["Zn", "2a", 0, 0, 0]], "relaxed_in": "r²SCAN", "starting_structure": "a calculated one from the Alexandria database"}, "values": {"magnetic_order": "ferromagnetic", "kind_of_order_is_decided_in_this_method": true, "net_moment_μB_per_formula_unit": 8.76, "magnetisation_T": 0.63, "site_moments_μB": {"Fe": 3.44, "Pt1": 0.33, "Pt2": 0.26, "Pt3": 0.29, "Pt4": 0.21}, "spin_polarisation_at_fermi_level_percent": -28, "with_spin_orbit": {"sizes_of_spin_moments_μB": {"Fe": 3.42, "Pt": {"from": 0.19, "to": 0.31}}, "net_spin_moment_μB_per_formula_unit": 8.55}, "without_it_on_the_same_k_points": {"sizes_of_spin_moments_μB": {"Fe": 3.44, "Pt": {"from": 0.21, "to": 0.33}}, "net_spin_moment_μB_per_formula_unit": 8.75}, "list_of_orders": [{"order": "parallel spins", "energy_meV_per_magnetic_atom": 0}, {"order": "spins opposed in none of the Fe–Fe pairs at 2.89 Å, none at 4.65 Å and half at 6.02 Å", "energy_meV_per_magnetic_atom": 11.7}, {"order": "spins opposed in none of the Fe–Fe pairs at 2.89 Å, none at 4.65 Å and all at 6.02 Å", "energy_meV_per_magnetic_atom": 27}, {"order": "spins opposed in none of the Fe–Fe pairs at 2.89 Å, all at 4.65 Å and none at 6.02 Å", "energy_meV_per_magnetic_atom": 37}, {"order": "spins opposed in all of the Fe–Fe pairs at 2.89 Å, none at 4.65 Å and none at 6.02 Å", "energy_meV_per_magnetic_atom": 81}]}, "ground_state": {"method": "r²SCAN", "program": "dft", "energy_above_hull_meV_per_atom": 55}, "notes_on_the_results": {"notes": ["By their coarse meshes of k-points, the list's energies can be several meV off.", "The polarisation is averaged over about 0.1 eV, and is negative since it favours the minority spin.", "This is the lowest state found from 15 collinear starts. The list's distances and energies, per Fe, are from rougher runs with fewer k-points, on the structure relaxed from parallel spins. With the two compared states relaxed and with the full k-points, the best other state of short period (spins opposed in none of the pairs at 2.89 Å, none at 4.65 Å and all at 6.02 Å) lies 25 meV per Fe higher. An order that turns over less often, as with two layers up and two down, or unevenly, as with one spin in four, lies closer to parallel spins, at +12.6 meV per Fe with the full k-points, but isn't counted as the best other state. The list leaves out further states, from +56 up."]}}